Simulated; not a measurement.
{"material": "amorphous Hf₅₃Mg₄₇ oxide", "nominal_atomic_percent": {"Hf": 20.95, "Mg": 18.58, "O": 60.47}, "how_its_cells_were_made": "The learned potential PET-MAD-S 1.6 cooled 6 melts of about 100 atoms (starting temperature 3900 to 4500 K) at 88 to 890 K/ps, with its pressure corrected to DFT's, to 45% of their starting temperature, and then to 300 K in a few ps. VASP, in r²SCAN+rVV10 without spin, then relaxed each glass's atoms and volume at 0 K. Springs kept the hot anions from pairing. So fast a quench leaves more disorder than a real glass has, and the composition may really crystallise or unmix.", "cell": "Number 2 of 6. One cell's values scatter about the glass's.", "atoms_in_the_cell": {"Hf": 21, "Mg": 18, "O": 60}, "structure": {"method": "A learned potential's quench, last relaxed in r²SCAN+rVV10 by our DFT code.", "cubic_cell_side_angstrom": 10.559, "positions_angstrom": {"Hf": [[5.31, 9.47, 0.66], [0.07, 8.77, 7.68], [5.65, 5.75, 6.53], [0.99, 3.08, 6.49], [9.32, 5.44, 6.2], [0.34, 0.08, 2.41], [4.1, 3.66, 4.94], [6.48, 3.58, 2.77], [7.69, 10.03, 3.34], [9.56, 2.92, 3.49], [7.82, 0.12, 8.57], [9.61, 3.24, 8.87], [9.16, 5.02, 0.98], [6.06, 4.39, 10.15], [2.82, 3.48, 9.14], [3.06, 6.49, 1.06], [7.74, 7.38, 8.94], [2.53, 7.24, 6.12], [10.26, 8.33, 0.59], [10.16, 7.5, 3.77], [2.55, 10.54, 5.98]], "Mg": [[2.96, 9.12, 3.13], [1.33, 3.63, 1.3], [1.33, 4.93, 3.78], [7.41, 2.89, 6.33], [7.64, 1.53, 0.78], [4.37, 6.75, 9.16], [5.23, 9.02, 6.46], [5.21, 0.72, 3.84], [4.33, 1.72, 1.0], [2.53, 1.83, 3.5], [7.83, 8.61, 6.04], [7.32, 7.18, 1.61], [0.8, 5.95, 9.22], [3.26, 9.77, 9.09], [0.57, 0.75, 9.53], [5.35, 7.1, 3.74], [4.87, 1.87, 7.47], [10.1, 0.01, 5.42]], "O": [[3.83, 1.36, 5.12], [9.16, 1.41, 9.67], [6.92, 10.53, 10.4], [4.35, 0.32, 10.2], [4.59, 2.67, 3.12], [1.07, 6.54, 4.8], [8.52, 3.07, 1.76], [4.82, 3.31, 9.01], [6.18, 6.01, 8.56], [2.13, 3.39, 4.63], [4.24, 7.34, 7.33], [4.77, 5.68, 0.34], [0.78, 2.1, 2.43], [5.48, 3.52, 6.32], [3.66, 5.58, 5.63], [9.12, 9.71, 1.82], [7.13, 5.23, 1.55], [9.28, 7.01, 1.93], [6.83, 1.1, 2.63], [1.48, 10.07, 8.31], [6.0, 2.84, 0.84], [10.35, 4.02, 5.04], [1.37, 7.23, 7.76], [4.28, 10.44, 2.26], [9.31, 2.74, 6.99], [2.96, 3.09, 7.1], [3.91, 8.27, 10.29], [9.29, 6.57, 10.04], [6.89, 8.92, 7.85], [0.79, 10.21, 0.52], [0.88, 8.58, 2.56], [1.26, 7.17, 0.24], [4.04, 10.45, 7.35], [9.36, 9.0, 9.37], [6.8, 1.46, 7.62], [3.51, 8.8, 5.16], [0.15, 4.27, 10.39], [0.97, 9.03, 5.86], [8.06, 4.17, 9.79], [2.72, 5.41, 9.42], [1.85, 0.05, 3.8], [6.5, 10.07, 5.0], [9.16, 10.11, 7.03], [3.84, 7.5, 2.55], [8.82, 6.26, 4.5], [0.16, 4.78, 7.67], [0.94, 1.21, 6.0], [5.54, 4.99, 3.97], [2.72, 2.64, 0.37], [7.72, 3.13, 4.32], [1.0, 2.45, 8.63], [7.55, 4.91, 6.69], [9.07, 7.29, 7.17], [10.39, 4.61, 2.52], [6.24, 7.35, 5.54], [9.09, 8.98, 4.54], [9.45, 0.88, 3.79], [2.42, 5.02, 2.15], [6.71, 7.9, 10.51], [6.47, 8.54, 2.62]]}}, "density": {"method": "The volume that VASP's r²SCAN+rVV10 gave after the learned potential's quench.", "known_error": "It was 4% from the measured density (root mean square) in 45 oxide glasses and dense films.", "g_per_cm3": 7.26}, "thermal_conductivity": {"method": "Calculated by the harmonic theory of Allen and Feldman, in r²SCAN+rVV10 without spin, by our plane-wave PAW DFT code. That relaxed the cell's atoms again at its volume, to 0.003 eV/Å, and found its force constants by perturbation theory, at 500 eV and Γ. They were interpolated to 4×4×4 wavevectors, with the long-ranged forces of the Born charges. A mode's diffusivity sums its couplings to the others by the heat flux, and we gave that sum's delta function a Gaussian's standard deviation of 1.2 meV, which is four spacings of the lower half of the modes. The modes have Bose–Einstein statistics, and the structure is frozen at every temperature. Anharmonicity, the long free paths of sound waves, any electrons' heat and a film's interfaces are left out.", "known_error": "It usually reads low, and it failed its check on films. For about 55 bulk oxide glasses at room temperature, it gave a median 0.8 of the measured value, and 0.65 to 1.1 for eight in ten. About a quarter of those were measured as diffusivities, which we multiplied by our own heat capacities. For 19 oxide and nitride films the median was 0.8 too, but that range was 0.5 to 1.6, and it predicted the changes between one laboratory's films no better than assuming none. In–Zn and In–Ga–Zn oxides read 0.45 to 0.75, and no oxide of Hf or Zr could be checked. Other temperatures are nearly unchecked, and the cold values can be much lower still, as Si₃N₄'s was at 100 K.", "at_300_k_w_per_m_k": 0.869, "along_x_y_and_z_at_300_k_w_per_m_k": [0.914, 0.873, 0.822], "by_temperature_w_per_m_k": {"100 K": 0.4, "150 K": 0.576, "200 K": 0.709, "250 K": 0.803, "300 K": 0.869, "400 K": 0.951, "500 K": 0.995, "600 K": 1.02}}, "dielectric_response": {"method": "Perturbation theory in r²SCAN+rVV10 by our DFT code, on a shifted 2×2×2 mesh, with the ions' part from the harmonic modes at Γ. One soft mode can dominate that part in a cell.", "known_error": "These weren't themselves checked against measurements. In 356 oxide cells both constants were a median 2% above those of a method in VASP, whose static constant erred by about 25% against measured oxides. That one was 1.6 to 1.8 times too high for five of nine films with much La or Zr, and only 0.4 to 0.6 of the four highest measured constants, those of Nb₂O₅, SrTa₂O₆, LaLuO₃ and a bismuth borate.", "electronic_dielectric_constant": 3.8, "static_dielectric_constant": 18.1, "mean_born_charges_e": {"Hf": 4.65, "Mg": 2.13, "O": -2.27}}, "notes_on_the_results": {"remarks": ["2 of the 6 melts showed Bragg peaks at first, and ended amorphous only when cooled again, faster."]}, "run_times": ["r²SCAN+rVV10 relaxation, perturbation theory with a field and Allen–Feldman sums in our DFT code (99 atoms): 786 s on 16 vCPUs (AMD EPYC)."]}